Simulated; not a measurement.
{"formula": "Y5Pt2Au2", "space_group": "Cmce", "property": "electric field gradients and quadrupole couplings", "method": {"name": "r²SCAN", "program": "dft", "known_error": "These runs use's own PAW data, which differ from the ground state's."}, "notes": ["The gradients are for atoms at rest. Vzz is the tensor's principal value of largest size. A coupling is the size of eQVzz/h, for the isotope's tabulated quadrupole moment Q (Stone, IAEA, INDC(NDS)-0833, 2021). A site's number counts its element's sites in the structure's order.", "Spin–orbit coupling is left out, which can move the gradients at and beside Pt and Au. In our tests it moved some heavy elements' by next to nothing, and Bi's in Bi₂Se₃ by over half.", "We haven't compared a gradient at Pt with measurement, so the known error doesn't cover it."], "caution": "Some of these results are doubtful; see the notes after them.", "values": {"sites": {"Y1": {"Vzz_1e21_V_per_m2": -1.05, "asymmetry": 0.14}, "Y2": {"Vzz_1e21_V_per_m2": 3.59, "asymmetry": 0.58}, "Pt": {"Vzz_1e21_V_per_m2": -14.6, "asymmetry": 1.0}, "Au": {"Vzz_1e21_V_per_m2": -16.5, "asymmetry": 0.22, "Vzz_axis": "along a (towards a neighbouring Y)", "isotope": "197Au", "quadrupole_coupling_size_MHz": 218, "highest_NQR_line_MHz": 110}}}, "structure": {"cell": {"a": 15.389, "b": 7.453, "c": 7.602}, "sites": [["Y", "4a", 0, 0, 0], ["Y", "16g", 0.1344, 0.1721, 0.33], ["Pt", "8f", 0, 0.1295, 0.632], ["Au", "8d", 0.2059, 0, 0]], "relaxed_in": "r²SCAN", "starting_structure": "a calculated one from the Alexandria database"}, "ground_state": {"method": "r²SCAN", "program": "dft", "energy_above_hull_meV_per_atom": 32, "magnetic_order": "none"}, "notes_on_the_results": {"notes": ["By Löwdin's projections in the DFT code, Au's d orbitals hold 9.58 electrons, and dxy + dx²−y² − (dxz + dyz)/2 − dz² is +0.02, with z along the axis of Vzz. These counts move charge from anions to cations, so they compare only between sites with like neighbours, and to about 0.03 electron. A positive imbalance makes Vzz more positive, but uneven p orbitals, which aren't counted, often outweigh it.", "The gradient at Pt is what is left of large parts that cancel.", "The gradient at Au is less sure than the known error says. Those of linear gold(I) were 11 to 38% too small, and those of square-planar gold(III) up to 1.9 mm/s off, most of all where the measured one is near zero.", "At Y1, Y2 and Pt, a coarser mesh of k-points may change the gradient by up to a quarter, or by 0.04 × 10²¹ V/m² where it is small.", "Where the asymmetry is near 1, Vzz's sign and axis say little."]}, "run_times": {"this_property": ["r²SCAN single point with electric field gradients (18 atoms, 560 k-points): 96 s on 16 vCPUs (Intel Xeon).", "r²SCAN single point with electric field gradients on a coarser k-mesh as a check (18 atoms, 200 k-points): 44 s on 4 vCPUs (Intel Xeon).", "r²SCAN single point (18 atoms, 200 k-points): 20 s on 16 vCPUs (AMD EPYC).", "Together these used 34 vCPU-minutes."]}}